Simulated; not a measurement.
{"formula": "La6IrPt3", "space_group": "P2_1/c", "property": "orbital make-up of the electronic states", "method": {"name": "r²SCAN, with Löwdin's projections of the states", "program": "our DFT code", "known_error": "In our tests on 61 crystals, our DFT code and VASP agreed within 0.05 eV on a centre and 1 point on a share nine times in ten, but another choice of orbitals often changes a share by 10 to 60% of itself, and typically moves a centre by 0.1 eV, or by 0.3 for an early metal's d and 0.7 for a metal's p."}, "notes": ["Our DFT code projects the states on free atoms' orbitals, made orthogonal by Löwdin's method, and our own script averages over energy, so counts and shares are approximate.", "A shell's centre is the mean energy of the middle 80% of its filled states, over all its element's atoms, and its marks are the means around their 10% and 90% points. Its count includes its share of the bonds, so a formally empty shell has one too.", "Energies are from the Fermi level, and states are counted down to −12 eV, or −17 for La 5d. A shell may have gaps between its marks, so its centre is a mean and needn't be a level. Weight in a distant band can pull a mark far out, and the centre too.", "Densities of states are of both spins, and are converged to about 5%, except beside narrow peaks and in dips. Those at the Fermi level are averaged over about 0.1 eV, so beside a steep edge they take in its tail.", "The rest of the states lies in shells that aren't named, such as most elements' outer s, or in no orbital, as between the atoms. Most metals' empty p shells aren't projected on, so their neighbours' counts and shares take in part of that weight.", "The d shell of La is wide enough to take in part of the neighbours' states, so its weight in the filled states and at the Fermi level can be too high.", "The f shell of La is empty in the free atom, so its count is mixed in from other states, and its weight in the filled states and at the Fermi level depends much on the projection.", "These states are calculated without spin–orbit coupling, which would split Ir 5d and Pt 5d."], "structure": {"cell": {"a": 7.162, "b": 7.742, "c": 12.848, "beta": 122.31}, "sites": [["La", "4e", 0.0828, 0.066, 0.2448], ["La", "4e", 0.2632, 0.6843, 0.0872], ["La", "4e", 0.3887, 0.1773, 0.0725], ["Ir", "2a", 0, 0, 0], ["Pt", "2d", 0.5, 0, 0.5], ["Pt", "4e", 0.3074, 0.1032, 0.7633]], "relaxed_in": "r²SCAN", "starting_structure": "a calculated one from the Alexandria database"}, "values": {"filled_shells": {"La 5d": {"electrons_per_atom": 2.0, "centre_eV": -2.37, "lower_mark_eV": -4.2, "upper_mark_eV": -0.3}, "La 4f": {"electrons_per_atom": 0.2, "centre_eV": -2.52, "lower_mark_eV": -4.0, "upper_mark_eV": -0.3}, "Ir 5d": {"electrons_per_atom": 8.0, "centre_eV": -2.96, "lower_mark_eV": -3.7, "upper_mark_eV": -2.6}, "Pt 5d": {"electrons_per_atom": 8.9, "centre_eV": -3.58, "lower_mark_eV": -4.2, "upper_mark_eV": -3.0}}, "states_at_the_fermi_level_per_eV_per_atom": 0.82, "mean_states_per_eV_per_atom_in_ranges_from_the_fermi_level": {"−1.5 to 0 eV": 0.59, "−0.3 to 0 eV": 0.6, "0 to 0.3 eV": 1.1, "0 to 1.5 eV": 1.31}, "shares_at_the_fermi_level_percent": {"La 5d": 72, "La 4f": 7, "Pt 5d": 3, "Ir 5d": 2, "the rest": 16}, "states_at_the_fermi_level_per_eV_per_atom_of_its_element": {"La 5d": 0.98, "La 4f": 0.096, "Ir 5d": 0.13, "Pt 5d": 0.095}}, "ground_state": {"method": "r²SCAN", "program": "our DFT code", "energy_above_hull_meV_per_atom": 31, "magnetic_order": "none"}, "notes_on_the_results": {"notes": ["Within 1.5 eV of the Fermi level the density of states, per eV and atom and averaged over about 0.1 eV, is highest (1.89) at the upper end of that range. Within 1.5 eV of the Fermi level it is lowest (0.35) at the lower end of that range."]}, "run_times": {"this_property": ["Our DFT code, r²SCAN single point with density of states (20 atoms, 100 k-points, 486-point k-mesh for the density of states): 3.3 min on 16 vCPUs (Intel Xeon)."]}}